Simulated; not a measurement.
{"formula": "SnP3", "space_group": "R-3m", "property": "vacancy", "of": {"defect": "Sn vacancy", "charge": 0}, "method": {"name": "r²SCAN supercell, relaxed in a fixed cell", "program": "dft", "known_error": "In 25 pure metals the vacancy's energy was 0.3 eV from the measured one on average and up to 1.1 eV off; no alloy or metallic compound was checked, and of magnetic compounds only two oxides, whose O vacancies were 0.3 and 0.9 eV too high."}, "notes": ["It is in a supercell of 48 atoms that repeats every 9.3 Å.", "Its cell was run without spin, so no moment was looked for.", "In the compound the chemical potential of Sn is at most its element's, and wherever it is lower, the vacancy costs less by as much.", "The values leave out spin–orbit coupling."], "caution": "Some of these results are doubtful; see the notes after them.", "structure": {"cell": {"a": 7.401, "c": 10.769}, "sites": [["Sn", "6c", 0, 0, 0.2456], ["P", "18h", 0.1532, 0.8468, 0.5481]], "relaxed_in": "r²SCAN", "starting_structure": "a measured one from the Crystallography Open Database"}, "values": {"formation_energy_with_its_atom_put_in_its_element_eV": 0.91, "the_same_with_no_atom_moved_eV": 1.16, "element_as": "grey Sn (space group Fd-3m)", "change_of_net_moment_muB": null}, "ground_state": {"method": "r²SCAN", "program": "dft", "energy_above_hull_meV_per_atom": 12, "magnetic_order": "none"}, "notes_on_the_results": {"notes": ["The energy with no atom moved is rough, since it adds the gain by relaxing as found on the relaxation's coarser k-points.", "Relaxing moves the nearest atoms: 6 P by 0.02 Å outwards on average.", "The final run's finer k-points raised the vacancy's energy by 0.09 eV, which is included. A learned potential (PET-OMat) gave DFT its first guess, and found no other low minimum by pushing the atoms around this vacancy."]}, "run_times": {"this_property": ["The learned potential PET-OMat, relaxations of a supercell with a vacancy (47 atoms, 1 defect position): 35 s on 16 vCPUs (AMD EPYC).", "r²SCAN relaxation in a fixed cell, 2 runs (18 k-points, 5 steps): 31 s (47 atoms) and 32 s (48 atoms) on 16 vCPUs (AMD EPYC).", "r²SCAN single point, 3 runs: from 20 s (47 atoms, 18 k-points) to 2.3 min (47 atoms, 168 k-points) on 16 vCPUs (AMD EPYC), summing to 3.0 min.", "r²SCAN single point (8 atoms, 108 k-points): 11 s on 4 vCPUs (AMD EPYC).", "Together these used 75 vCPU-minutes.", "Its runs, timed or not, include those on the perfect crystal, but not any shared ones behind its element's energy."]}}